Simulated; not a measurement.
{"formula": "Ba2SrUO6", "space_group": "R-3", "property": "dielectric response", "method": {"name": "r²SCAN perturbation theory, at 0 K", "program": "dft", "known_error": "In our tests against measurements, in r²SCAN, electronic permittivities under 5, in transition metals' compounds, were typically 10% off (4 crystals), and static ones from 20 to 40 were 16% off (20, mostly measured at room temperature), but no tested crystal had Pa or a heavier actinide."}, "notes": ["The indices and the reflectance, at normal incidence, hold well below the gap and above the vibrations, and the polarisability is by Clausius and Mossotti's relation. A single permittivity is a mean over directions, and the single index and the reflectance follow from the mean electronic permittivity. The principal indices are listed lowest first, and the birefringence is their spread.", "Tensors have x along a and y in the plane of a and b, and a Born tensor is that of the atom at its site's listed position, with a row for each direction of the field.", "The listed frequencies are harmonic, at Γ and transverse, with each degenerate set given once, and a negative one is imaginary. Stability away from Γ wasn't calculated.", "The values leave out spin–orbit coupling.", "The remaining notes are on the crystal's structure and ground state.", "A real form can lie above another if it is made at high pressure or temperature. DFT can also misrank two forms, as r²SCAN puts rutile above anatase, and hcp Co above bcc.", "Where empty 5f levels set the gap, that in r²SCAN can be far narrower than a hybrid functional's, and we haven't tested it against measurement.", "With spin–orbit coupling a gap in r²SCAN is usually too narrow, so it needn't be nearer the real one than the gap without."], "caution": "Some of these results are doubtful; see the notes after them.", "values": {"static_permittivity": 21.2, "electronic_permittivity": 3.9, "ionic_permittivity": 17.3, "refractive_index": 1.97, "principal_refractive_indices": [1.957, 1.984, 1.984], "birefringence": 0.027, "reflectance_below_the_gap": 0.107, "electronic_polarisability_Å3_per_formula_unit": 20.5, "static_permittivity_tensor": [[14.3, 0, 0], [0, 14.3, 0], [0, 0, 35.1]], "electronic_permittivity_tensor": [[3.94, 0, 0], [0, 3.94, 0], [0, 0, 3.83]], "born_charges_e": [{"site": "Ba", "mean": 2.68, "tensor": [[2.79, 0.18, 0], [-0.18, 2.79, 0], [0, 0, 2.47]]}, {"site": "Sr", "mean": 2.94, "tensor": [[3.03, -0.27, 0], [0.27, 3.03, 0], [0, 0, 2.77]]}, {"site": "U", "mean": 5.24, "tensor": [[5.21, -0.07, 0], [0.07, 5.21, 0], [0, 0, 5.31]]}, {"site": "O", "mean": -2.26, "tensor": [[-2.13, -0.67, 0.7], [-0.66, -2.48, 0.78], [0.73, 0.81, -2.17]]}], "infrared_active_frequencies_cm-1": [61, 106, 161, 173, 199, 236, 296, 304, 499, 511], "permittivity_that_each_adds": [8.82, 3.12, 0.6, 1.21, 0.05, 0.3, 1.31, 0.02, 0.67, 1.23], "other_optical_frequencies_cm-1": [-23, 67, 129, 232, 291, 334, 429, 722], "highest_polar_longitudinal_frequency_cm-1": 644}, "structure": {"cell": {"a": 6.331, "c": 15.067}, "sites": [["Ba", "6c", 0, 0, 0.2539], ["Sr", "3a", 0, 0, 0], ["U", "3b", 0, 0, 0.5], ["O", "18f", 0.0352, 0.4366, 0.246]], "relaxed_in": "r²SCAN", "starting_structure": "a calculated one from the Materials Project"}, "ground_state": {"method": "r²SCAN", "program": "dft", "energy_above_hull_meV_per_atom": 7, "magnetic_order": "none"}, "notes_on_the_results": {"notes": ["Of the 17.3 that the ions add to the mean permittivity, 8.82 comes from the vibration at 61 cm⁻¹ (kinetic energy 54% Ba, 27% O and 18% U) and 3.12 from that at 106 cm⁻¹ (52% Ba, 23% O and 22% U).", "The lowest optical vibration's kinetic energy is 72% O and 28% Ba, and the highest one's 100% O.", "The lowest frequency is too near zero to tell whether the crystal would distort, since for such a vibration a real one under 28 cm⁻¹ can't be told from an imaginary one.", "The structure's symmetry forbids piezoelectricity.", "The remaining notes are on the crystal's structure and ground state.", "The crystal lies 7 meV per atom above another structure of this formula, one from the Materials Project in space group P2_1/c."]}, "run_times": {"this_property": ["r²SCAN DFPT Γ-point phonons, permittivity and Born charges with their ground state (10 atoms, 98 k-points, 256-point k-mesh for the field's response in a reduced basis, 640-point k-mesh for the sum of the electric susceptibility): 6.8 min on 16 vCPUs (Intel Xeon)."]}}